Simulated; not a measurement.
{"formula": "CsLaTe2", "space_group": "P6_3/mmc", "property": "spin–orbit splittings at the band edges", "method": {"name": "r²SCAN with spin–orbit coupling", "program": "dft", "known_error": "In our tests on 11 semiconductors with no atom heavier than tellurium, r²SCAN's split-off energies were typically 5% under the measured ones (in Carrier and Wei, arXiv:cond-mat/0403409), while its gaps are usually too narrow, and its spin splittings have had only one test against measurement (Sakano et al., arXiv:1205.3005)."}, "notes": ["The bands, and so the gap, were made self-consistent with spin–orbit coupling, with no atom moved.", "The crystal has an inversion, which with time reversal keeps every level twofold, so no band's spins are split.", "The remaining notes are on the crystal's structure and ground state.", "The gap in r²SCAN+rVV10 is typically 20 to 30% too narrow, by our tests.", "With spin–orbit coupling a gap in r²SCAN+rVV10 is usually too narrow, so it needn't be nearer the real one than the gap without."], "values": {"r²SCAN_gap_without_the_coupling_eV": 2.0, "r²SCAN_gap_with_the_coupling_eV": 1.75, "valence_top_at": "Γ", "conduction_bottom_at": "M", "valence_spin_splitting_meV": 0, "valence_spin_splitting_coefficient_α_eV_Å": 0, "conduction_spin_splitting_meV": 0, "conduction_spin_splitting_coefficient_α_eV_Å": 0}, "structure": {"cell": {"a": 4.722, "c": 17.712}, "sites": [["Cs", "2c", "1/3", "2/3", 0.25], ["La", "2a", 0, 0, 0], ["Te", "4f", "1/3", "2/3", 0.5995]], "relaxed_in": "r²SCAN+rVV10", "starting_structure": "a calculated one from the Alexandria database"}, "ground_state": {"method": "r²SCAN+rVV10", "program": "dft", "energy_above_hull_meV_per_atom": 0, "magnetic_order": "none"}, "notes_on_the_results": {"notes": ["Without the coupling, neither edge is a threefold level that lies clear of the other bands, so no split-off energy is given."]}, "run_times": {"this_property": ["r²SCAN single point, 2 runs (8 atoms): 9 s (50 k-points) and 10 s (192 k-points) on 4 vCPUs (Intel Xeon).", "r²SCAN single point with band energies, 3 runs (8 atoms, 50 k-points): from 13 s (bands at 10 k-points) to 23 s (bands at 19 k-points) on 4 vCPUs (Intel Xeon), summing to 56 s.", "r²SCAN+SOC single point with band energies (8 atoms, 50 k-points, with a search for the band edges over many further k-points): 30 s on 16 vCPUs (Intel Xeon).", "Together these used 13 vCPU-minutes."]}}